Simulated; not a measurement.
{"material": "Nb(110) on MgTiO₃(10−14) (ilmenite structure)", "family": "metal films on oxides and halides", "design": {"metal": "Nb(110)", "substrate": "MgTiO3(10-14)"}, "interface": "Nb(110) on MgTiO₃(10−14) (ilmenite structure)", "metal_structure": "bcc", "model": "A clean film on a clean face, at 0 K. It is strained to a common cell with at least six of its atoms to a layer, and never to a smaller one or a multiple of that, even where the two lattices match, so it usually meets the face at many different sites. The work of adhesion is the work to part them, or twice the metal's surface energy if that is less. The contact angle follows from it by the Young–Dupré equation.", "method": "r²SCAN+rVV10 with PAW at 450 eV, in the DFT code. The learned potential PET-MAD searched for the face's reconstruction and the film's placing, and DFT relaxed the lowest that it found, with the ceramic's lower half held and the film's outer layers rigid. There is no dipole correction. Each material's crystal and surface energy, and an insulator's band edges, were calculated once beforehand, and aren't among this design's timed runs.", "check_against_measurements": {"summary": "The work of adhesion was compared with published wetting, mostly read at second hand (Harding 1970, Ogino 1973, Li 1992, Gladkikh 2015, and others). Nearly all is of liquid drops, whose works were divided by 0.78, the median ratio of the liquids' measured tensions to the calculated surface energies. On 46 pairs, changes were 0.73 J/m² off, against 0.84 for predicting none, but changes of substrate alone were no better than predicting none, and Fe, Co and Ni on silica came out about 1 J/m² too low. So the least change is supported only for a change of metal. A single contact angle, fitted to all pairs, does better, at 0.60. Pairs that reacted in the laboratory were left out, though some are allowed here, such as Ti on MgO. The angle was not scored, and the height and the barrier are unchecked. Three pairs that were found later, on Y₂O₃ and BaTiO₃, were missed by 0.4 to 0.6 J/m², and leave those figures nearly as they are. Only 16 of the listed crystals were compared, so the rest are unchecked, as are films of Sb, Bi and compounds.", "properties": {"work of adhesion": {"bar": "missed, with an error in a change of 0.73 J/m² where at most 0.45 was allowed, and 73% of signs right where 80% were needed", "least_change_taken_as_resolved": "0.8 J/m²"}}, "failed": {"a work of adhesion's change between two substrates": "an error in a change of 0.68 J/m², against a bar of 0.45 and 0.60 for predicting no change"}}, "known_limit": "The work to part is the strained film's, while the metal's surface energy is the unstrained one. The contact angle, the cap on the work of adhesion and any interface energy therefore mix the two, and may be biased where the strain changes the film's area by over 5%, as it does in this cell. The size of that bias wasn't calculated.", "warnings": ["A barrier below about 1 eV may be no barrier at all, since r²SCAN's Fermi level stops near its own conduction edge, which lies up to 0.8 eV below HSE06's.", "There is no Hubbard U, and no spin unless the metal is a magnet, so electrons that pass to the oxide's cations are poorly described."], "work_of_adhesion_J_per_m2": 1.84, "work_to_part_J_per_m2": 1.84, "work_to_part_before_sides_relax_J_per_m2": 3.04, "work_to_part_by_PET_MAD_J_per_m2": 1.59, "given_back_as_sides_relax_J_per_m2": {"film": 0.17, "ceramic": 1.03}, "contact_angle_degrees": 105, "metal_surface_energy_J_per_m2": 2.48, "ceramic_surface_energy_mean_of_both_faces_J_per_m2": 1.35, "first_layer_above_highest_ceramic_atom_angstrom": 1.43, "first_layer_to_nearest_ceramic_atom": {"Nb–O": {"least_angstrom": 2.11, "mean_angstrom": 2.31, "film_atoms": 9, "film_atoms_near_the_least": 8, "near_means_within_angstrom": 0.35}, "Nb–Mg": {"least_angstrom": 3.02, "mean_angstrom": 3.34, "film_atoms": 9, "film_atoms_near_the_least": 5, "near_means_within_angstrom": 0.35}, "Nb–Ti": {"least_angstrom": 2.7, "mean_angstrom": 3.33, "film_atoms": 9, "film_atoms_near_the_least": 3, "near_means_within_angstrom": 0.35}}, "in_the_top_angstrom_of_a_cell_of_the_bare_face": "3 O and 1 Ti", "area_angstrom2": 74.9, "film_principal_strains": [0.0625, 0.0202], "angle_as_laid_between_film_shortest_in_plane_bond_and_face_shortest_repeat_degrees": 16.4, "k_mesh": [3, 3, 1], "electron_barrier_with_HSE06_edges_eV": 0.82, "ceramic_HSE06_gap_on_its_mesh_eV": 5.34, "barrier_range_over_the_middle_atoms_eV": 0.22, "barrier_definition": "The bulk's HSE06 conduction edge, lined up on the electrostatic potential at the slab's middle atoms, less the slab's r²SCAN+rVV10 Fermi level. The range is the span of those atoms' line-ups. That span is between single sites of a thin, relaxed slab, and isn't the mean's error. In 173 test designs the innermost atoms alone moved the mean by at most about 0.25 eV.", "bulk_HSE06_and_r2SCAN_edges_seconds_on_16_CPUs": 20, "crystals": ["MgTiO₃ is indexed in R-3, with a = 5.043 Å, c = 13.833 Å, as DFT relaxed it. It started from the Crystallography Open Database's entry 9003758, which PET-MAD relaxed first."], "structure_relaxed_by_PET_MAD": {"cell_angstrom": [[-3.312, 8.345, 0.0], [-8.978, 0.0, 0.0], [0.0, 0.0, 29.882]], "elements": ["O", "O", "O", "O", "O", "O", "Mg", "Mg", "Ti", "Ti", "Ti", "Ti", "Mg", "Mg", "O", "O", "O", "O", "O", "O", "O", "O", "O", "O", "O", "O", "Mg", "Mg", "Ti", "Ti", "Ti", "Ti", "Mg", "Mg", "O", "O", "O", "O", "O", "O", "O", "O", "O", "O", "O", "O", "Mg", "Mg", "Ti", "Ti", "Ti", "Ti", "Mg", "Mg", "O", "O", "O", "O", "O", "O", "O", "O", "O", "O", "O", "O", "Mg", "Mg", "Ti", "Ti", "Ti", "Ti", "Mg", "Mg", "O", "O", "O", "O", "O", "O", "Nb", "Nb", "Nb", "Nb", "Nb", "Nb", "Nb", "Nb", "Nb", "Nb", "Nb", "Nb", "Nb", "Nb", "Nb", "Nb", "Nb", "Nb", "Nb", "Nb", "Nb", "Nb", "Nb", "Nb", "Nb", "Nb", "Nb", "Nb", "Nb", "Nb", "Nb", "Nb", "Nb", "Nb", "Nb", "Nb"], "positions_angstrom": [[-9.912, 2.451, 5.5], [-7.08, 6.624, 5.5], [-3.63, 3.218, 6.184], [-9.776, 7.39, 6.184], [-7.519, 4.124, 6.15], [-4.686, 8.296, 6.15], [-5.586, 3.898, 6.618], [-11.731, 8.07, 6.618], [-2.428, 1.843, 6.478], [-8.574, 6.015, 6.478], [-8.815, 3.041, 6.797], [-5.982, 7.214, 6.797], [-2.908, 4.89, 7.056], [-5.741, 0.718, 7.056], [-9.894, 4.713, 7.119], [-3.748, 0.54, 7.119], [-4.874, 5.633, 7.176], [-7.707, 1.461, 7.176], [-1.518, 2.239, 8.0], [-7.664, 6.412, 8.0], [-2.752, 6.767, 8.139], [-5.585, 2.595, 8.139], [-8.263, 3.43, 8.873], [-5.43, 7.602, 8.873], [-3.309, 4.28, 8.94], [-6.142, 0.107, 8.94], [-10.276, 3.95, 9.203], [-7.443, 8.123, 9.203], [-4.438, 6.082, 9.178], [-7.271, 1.909, 9.178], [-4.57, 3.1, 9.631], [-10.715, 7.272, 9.631], [-1.51, 1.04, 9.638], [-7.656, 5.212, 9.638], [-5.668, 4.873, 9.895], [-8.5, 0.7, 9.895], [-9.699, 5.748, 9.95], [-3.553, 1.576, 9.95], [-3.394, 6.539, 10.678], [-6.227, 2.367, 10.678], [-1.357, 2.782, 10.856], [-7.502, 6.955, 10.856], [-4.022, 3.562, 11.612], [-10.162, 7.731, 11.612], [-8.046, 4.448, 11.634], [-1.924, 0.282, 11.641], [-6.047, 4.111, 11.899], [-12.209, 8.281, 11.859], [-3.016, 2.038, 11.898], [-9.153, 6.212, 11.904], [-9.309, 3.286, 12.31], [-6.501, 7.453, 12.341], [-3.398, 5.369, 12.301], [-6.204, 1.174, 12.305], [-10.396, 5.003, 12.637], [-4.242, 0.874, 12.702], [-8.315, 1.709, 12.689], [-5.481, 5.924, 12.68], [-1.994, 2.488, 13.427], [-8.13, 6.704, 13.429], [-3.255, 7.176, 13.562], [-6.077, 2.972, 13.625], [-8.79, 3.686, 14.293], [-5.94, 7.931, 14.364], [-3.839, 4.628, 14.284], [-6.568, 0.47, 14.325], [-1.888, 4.171, 14.577], [-4.598, 0.18, 14.691], [-7.625, 2.217, 14.501], [-4.786, 6.406, 14.542], [-5.086, 3.594, 15.278], [-11.011, 7.517, 15.099], [-1.645, 1.195, 14.879], [-8.164, 5.457, 14.997], [-8.79, 1.107, 15.652], [-6.107, 5.299, 15.584], [-10.194, 5.865, 15.392], [-4.277, 1.912, 16.026], [-3.772, 6.965, 16.053], [-6.831, 2.834, 16.134], [-8.435, 7.049, 17.735], [-7.132, 4.334, 17.593], [-5.005, 6.079, 17.524], [-6.01, 1.464, 17.524], [-3.554, 3.424, 17.614], [-10.411, 5.265, 17.467], [-2.997, 0.685, 17.536], [-9.473, 2.418, 17.429], [-11.849, 8.131, 17.587], [-10.023, 7.547, 19.794], [-8.873, 4.728, 19.813], [-6.642, 6.616, 19.81], [-7.797, 1.99, 19.753], [-5.516, 3.822, 19.751], [-3.28, 5.697, 19.774], [-4.4, 1.075, 19.777], [-2.126, 2.904, 19.766], [-1.107, 0.131, 19.754], [-8.312, 7.081, 22.052], [-7.208, 4.299, 22.052], [-4.951, 6.154, 22.052], [-6.104, 1.518, 22.052], [-3.847, 3.372, 22.052], [-10.569, 5.227, 22.052], [-2.743, 0.591, 22.052], [-9.465, 2.445, 22.052], [-11.673, 8.008, 22.052], [-9.993, 7.545, 24.382], [-8.888, 4.763, 24.382], [-6.632, 6.617, 24.382], [-7.784, 1.981, 24.382], [-5.528, 3.836, 24.382], [-3.271, 5.69, 24.382], [-4.423, 1.054, 24.382], [-2.167, 2.909, 24.382], [-1.063, 0.127, 24.382]]}, "structure_relaxed_by_DFT": {"cell_angstrom": [[-3.312, 8.345, 0.0], [-8.978, 0.0, 0.0], [0.0, 0.0, 29.882]], "elements": ["O", "O", "O", "O", "O", "O", "Mg", "Mg", "Ti", "Ti", "Ti", "Ti", "Mg", "Mg", "O", "O", "O", "O", "O", "O", "O", "O", "O", "O", "O", "O", "Mg", "Mg", "Ti", "Ti", "Ti", "Ti", "Mg", "Mg", "O", "O", "O", "O", "O", "O", "O", "O", "O", "O", "O", "O", "Mg", "Mg", "Ti", "Ti", "Ti", "Ti", "Mg", "Mg", "O", "O", "O", "O", "O", "O", "O", "O", "O", "O", "O", "O", "Mg", "Mg", "Ti", "Ti", "Ti", "Ti", "Mg", "Mg", "O", "O", "O", "O", "O", "O", "Nb", "Nb", "Nb", "Nb", "Nb", "Nb", "Nb", "Nb", "Nb", "Nb", "Nb", "Nb", "Nb", "Nb", "Nb", "Nb", "Nb", "Nb", "Nb", "Nb", "Nb", "Nb", "Nb", "Nb", "Nb", "Nb", "Nb", "Nb", "Nb", "Nb", "Nb", "Nb", "Nb", "Nb", "Nb", "Nb"], "positions_angstrom": [[-9.912, 2.451, 5.5], [-7.08, 6.624, 5.5], [-3.63, 3.218, 6.184], [-9.776, 7.39, 6.184], [-7.519, 4.124, 6.15], [-4.686, 8.296, 6.15], [-5.586, 3.898, 6.618], [-11.731, 8.07, 6.618], [-2.428, 1.843, 6.478], [-8.574, 6.015, 6.478], [-8.815, 3.041, 6.797], [-5.982, 7.214, 6.797], [-2.908, 4.89, 7.056], [-5.741, 0.718, 7.056], [-9.894, 4.713, 7.119], [-3.748, 0.54, 7.119], [-4.874, 5.633, 7.176], [-7.707, 1.461, 7.176], [-1.518, 2.239, 8.0], [-7.664, 6.412, 8.0], [-2.752, 6.767, 8.139], [-5.585, 2.595, 8.139], [-8.263, 3.43, 8.873], [-5.43, 7.602, 8.873], [-3.309, 4.28, 8.94], [-6.142, 0.107, 8.94], [-10.276, 3.95, 9.203], [-7.443, 8.123, 9.203], [-4.438, 6.082, 9.178], [-7.271, 1.909, 9.178], [-4.57, 3.1, 9.631], [-10.715, 7.272, 9.631], [-1.51, 1.04, 9.638], [-7.656, 5.212, 9.638], [-5.668, 4.873, 9.895], [-8.5, 0.7, 9.895], [-9.699, 5.748, 9.95], [-3.553, 1.576, 9.95], [-3.394, 6.539, 10.678], [-6.227, 2.367, 10.678], [-1.357, 2.782, 10.856], [-7.502, 6.955, 10.856], [-4.02, 3.571, 11.586], [-10.162, 7.745, 11.589], [-8.04, 4.449, 11.608], [-1.921, 0.289, 11.613], [-6.046, 4.11, 11.917], [-12.212, 8.292, 11.865], [-2.997, 2.047, 11.911], [-9.14, 6.225, 11.913], [-9.291, 3.29, 12.324], [-6.494, 7.457, 12.352], [-3.385, 5.361, 12.303], [-6.197, 1.176, 12.327], [-10.388, 5.017, 12.632], [-4.231, 0.886, 12.697], [-8.315, 1.71, 12.678], [-5.477, 5.922, 12.648], [-1.984, 2.505, 13.43], [-8.12, 6.718, 13.417], [-3.233, 7.165, 13.528], [-6.049, 2.954, 13.604], [-8.763, 3.718, 14.277], [-5.912, 7.948, 14.334], [-3.819, 4.635, 14.276], [-6.541, 0.476, 14.316], [-1.865, 4.221, 14.568], [-4.577, 0.223, 14.691], [-7.607, 2.228, 14.512], [-4.762, 6.424, 14.504], [-5.085, 3.62, 15.254], [-11.028, 7.547, 15.062], [-1.646, 1.221, 14.896], [-8.161, 5.496, 14.999], [-8.777, 1.112, 15.612], [-6.069, 5.298, 15.54], [-10.185, 5.921, 15.416], [-4.293, 1.931, 16.031], [-3.822, 6.971, 16.043], [-6.839, 2.849, 16.125], [-8.427, 7.056, 17.702], [-7.208, 4.313, 17.609], [-5.061, 6.059, 17.492], [-6.04, 1.454, 17.532], [-3.595, 3.392, 17.608], [-10.446, 5.22, 17.507], [-3.031, 0.628, 17.543], [-9.521, 2.442, 17.474], [-11.875, 8.108, 17.559], [-10.057, 7.536, 19.738], [-8.903, 4.715, 19.781], [-6.654, 6.607, 19.741], [-7.816, 1.954, 19.707], [-5.535, 3.82, 19.71], [-3.301, 5.671, 19.712], [-4.421, 1.059, 19.733], [-2.141, 2.897, 19.74], [-1.118, 0.112, 19.702], [-8.327, 7.061, 21.953], [-7.223, 4.279, 21.953], [-4.966, 6.134, 21.953], [-6.119, 1.498, 21.953], [-3.862, 3.352, 21.953], [-10.584, 5.206, 21.953], [-2.758, 0.57, 21.953], [-9.48, 2.425, 21.953], [-11.688, 7.988, 21.953], [-10.008, 7.524, 24.284], [-8.903, 4.743, 24.284], [-6.647, 6.597, 24.284], [-7.799, 1.961, 24.284], [-5.543, 3.816, 24.284], [-3.286, 5.67, 24.284], [-4.438, 1.034, 24.284], [-2.182, 2.888, 24.284], [-1.078, 0.107, 24.284]]}, "run_times": ["search of a film's placings with PET-MAD (116 atoms): 115 s on 16 vCPUs (AMD EPYC).", "r²SCAN+rVV10 relaxation of a slab, 5 runs (36 to 116 atoms): 30 to 455 s each on 16 vCPUs (AMD EPYC).", "r²SCAN+rVV10 levels of a slab (116 atoms): 61 s on 16 vCPUs (AMD EPYC)."]}